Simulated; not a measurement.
{"formula": "Ba2CaWO6", "space_group": "Fm-3m", "property": "dielectric response", "method": {"name": "r²SCAN perturbation theory, at 0 K", "program": "dft"}, "notes": ["The indices and the reflectance, at normal incidence, hold well below the gap and above the vibrations, and the polarisability is by Clausius and Mossotti's relation.", "Tensors have x along a and y in the plane of a and b, and a Born tensor is that of the atom at its site's listed position, with a row for each direction of the field.", "The listed frequencies are harmonic, at Γ and transverse, with each degenerate set given once, and a negative one is imaginary. Stability away from Γ wasn't calculated.", "The values leave out spin–orbit coupling.", "The remaining notes are on the crystal's structure and ground state.", "In a wide-gap oxide of Ti, V, Nb, Ta, Mo or W, the gap in r²SCAN is typically 0 to 15% below the measured edge of absorption, by our tests."], "caution": "Some of these results are doubtful; see the notes after them.", "structure": {"cell": {"a": 8.405}, "sites": [["Ba", "8c", 0.25, 0.25, 0.25], ["Ca", "4a", 0, 0, 0], ["W", "4b", 0.5, 0.5, 0.5], ["O", "24e", 0.2711, 0, 0]], "relaxed_in": "r²SCAN", "starting_structure": "a calculated one from the Materials Project"}, "values": {"static_permittivity": null, "electronic_permittivity": 4.17, "ionic_permittivity": null, "refractive_index": 2.04, "principal_refractive_indices": [2.043, 2.043, 2.043], "birefringence": 0.0, "reflectance_below_the_gap": 0.117, "electronic_polarisability_Å3_per_formula_unit": 18.2, "static_permittivity_tensor": null, "electronic_permittivity_tensor": [[4.17, 0, 0], [0, 4.17, 0], [0, 0, 4.17]], "born_charges_e": [{"site": "Ba", "mean": 2.75}, {"site": "Ca", "mean": 3.14}, {"site": "W", "mean": 6.95}, {"site": "O", "mean": -2.6, "tensor": [[-4.1, 0, 0], [0, -1.85, 0], [0, 0, -1.85]]}], "infrared_active_frequencies_cm-1": [91, 251, 305, 592], "permittivity_that_each_adds": null, "other_optical_frequencies_cm-1": [-76, 94, 188, 408, 599, 840], "highest_polar_longitudinal_frequency_cm-1": 729}, "measured": ["The measured highest Raman-active phonon that isn't an LO mode is 834 cm⁻¹, by Raman spectroscopy, on a polycrystal, for the crystal whose published structure has space group I4/m (Andrews et al., Dalton Transactions, 2015).", "A measured frequency includes anharmonicity, which a harmonic one leaves out, and a mode that the measurement doesn't see can lie higher.", "Measured: highest zone-centre phonon 838 cm⁻¹ (powder, Raman)."], "ground_state": {"method": "r²SCAN", "program": "dft", "energy_above_hull_meV_per_atom": 0, "magnetic_order": "none"}, "notes_on_the_results": {"notes": ["The static permittivity is too unsure to count as a result. A vibration at Γ is imaginary, at 76i cm⁻¹, so in r²SCAN the crystal would distort, unless zero-point motion or heat holds it. The ions' response holds only at a minimum. Moving the atoms along the vibration at 76i cm⁻¹ would lower the space group to I4/m, R-3 or C2/m, or further, depending on how its components are combined. As calculated, the static permittivity would be 31.7.", "The lowest optical vibration's kinetic energy is 100% O, and the highest one's 100% O.", "The structure's symmetry forbids piezoelectricity."], "on_the_method": {"known_error": "In our tests against measurements, in r²SCAN, electronic permittivities under 5, in transition metals' compounds, were typically 10% off (4 crystals)."}}, "run_times": {"this_property": ["r²SCAN DFPT Γ-point phonons, permittivity and Born charges with their ground state (10 atoms, 4×4×4 k-mesh, further k-points of its own for the field's response): 28 s on 4 vCPUs (AMD EPYC)."]}}